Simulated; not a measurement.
{"formula": "SrCoN3", "space_group": "Cmcm", "property": "plasma frequency and Fermi velocity", "method": {"name": "r²SCAN", "program": "The DFT code and BoltzTraP2 26.3.1", "known_error": "In our tests on 28 metals, its plasma frequencies missed the measured ones by 13% in the median and were mostly too high, most of all in the magnets Fe and FeSn, at 1.7 and 2.6 times the measured."}, "notes": ["BoltzTraP2 interpolated the bands from 936 irreducible k-points. The sums over the Fermi surface are at 300 K, without spin–orbit coupling. The plasma frequency is Drude's, unscreened. All electrons are taken to have one mean free path λ, which isn't calculated. Correlations that make electrons heavier are left out.", "These are the figures of the magnetic order that is given, and can change much with that order.", "The remaining notes are on the crystal's structure and ground state.", "r²SCAN can give a metal moments that are too large, or that the real one lacks, and can choose the wrong order."], "caution": "The crystal's structure or ground state is in some doubt; see the notes after the results.", "structure": {"cell": {"a": 3.965, "b": 12.164, "c": 5.591}, "sites": [["Sr", "4c", 0, 0.3869, 0.25], ["Co", "4c", 0, 0.0923, 0.25], ["N", "4a", 0, 0, 0], ["N", "8g", 0.1517, 0.6955, 0.25]], "relaxed_in": "r²SCAN", "starting_structure": "a calculated one from the Open Quantum Materials Database"}, "values": {"plasma_frequency_eV": 1.87, "rms_fermi_velocity_1e5_m_per_s": 3.29, "resistivity_times_mean_free_path_1e-16_ohm_m2": 50.9, "lowest_plasma_frequency_eV": 0.42, "highest_plasma_frequency_eV": 2.49, "resistivity_times_mean_free_path_along_best_axis_1e-16_ohm_m2": 31.8, "resistivity_times_mean_free_path_along_worst_axis_1e-16_ohm_m2": 610}, "ground_state": {"method": "r²SCAN", "program": "dft", "energy_above_hull_meV_per_atom": 25, "magnetic_order": "antiferromagnetic", "kind_of_order_is_decided_in_this_method": false}, "notes_on_the_results": {"notes": ["The plasma frequency is 2.49 eV along c, 2.02 along a and 0.42 along b, with a root mean square of 1.87. On their own k-mesh, these sums have 0.17 states per eV and atom at the Fermi level.", "The resistivity times λ is 31.8 × 10⁻¹⁶ Ω m² along c, 38.6 along a and 610 along b, with a harmonic mean of 50.9.", "The remaining notes are on the crystal's structure and ground state.", "The crystal lies 25 meV per atom above another structure of this formula, one from Alexandria in space group C2/m.", "The magnetic order is undecided, since the lowest states are too close to rank with confidence.", "The ground state's bands, in r²SCAN, touch or overlap only slightly, and that functional can close a real gap."]}, "run_times": {"this_property": ["r²SCAN single point with band energies, 8 runs (20 atoms, 324 k-points, spin-polarised): from 32 s (bands at 60 k-points) to 96 s (bands at 351 k-points) on 16 vCPUs, summing to 7.8 min.", "BoltzTraP2, band interpolation and Boltzmann transport, 4 runs (20 atoms, 12 bands): from 4 s (60 irreducible k-points) to 10 s (936 irreducible k-points) on 4 vCPUs (AMD EPYC), summing to 25 s.", "Together these used 2.1 vCPU-hours."]}}